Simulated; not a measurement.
{"formula": "YScPtGa", "space_group": "Amm2", "property": "relaxed structure and formation energy", "method": {"name": "r²SCAN", "program": "dft", "known_error": "On alloys and other crystals with few anions or none in our tests, it missed measured formation enthalpies by 0.05 eV per atom and volumes by 1.5% on average. Its competing phases and elements may have used any of our builds. Put on one zero, their energies agreed within 0.13 meV per atom in nine of ten, but about one magnetic run in fifty ended in another state."}, "notes": ["A learned potential took the relaxation's first steps, and DFT finished it. No distortion of lower symmetry was looked for, except any that an order of spins or orbitals brings, so the crystal may be unstable against one.", "The values with spin–orbit coupling rest on a further run, with no atom moved. All the others leave it out.", "The hull is built from a list of measured and predicted phases of these elements, in the same method. Most of those were relaxed by a learned potential and then loosely by DFT, which in a few left the potential's cell as it was.", "In our tests the cohesive energies of 22 transition metals missed by 0.4 eV per atom on average, and a compound carries its elements' errors in proportion.", "The states at the Fermi level are averaged over about 0.1 eV.", "Our list of phases has no other structure of this formula, so none was compared."], "structure": {"cell": {"a": 4.337, "b": 3.616, "c": 10.671}, "sites": [["Y", "2a", 0, 0, 0], ["Sc", "2b", 0.5, 0, 0.2862], ["Pt", "2a", 0, 0, 0.7277], ["Ga", "2b", 0.5, 0, 0.5759]], "relaxed_in": "r²SCAN", "before_relaxation": {"source": "a calculated one from the Alexandria database", "space_group": "Amm2", "cell": {"a": 4.368, "b": 3.623, "c": 10.698}, "sites": [["Y", "2a", 0, 0, 0], ["Sc", "2b", 0.5, 0, 0.2879], ["Pt", "2a", 0, 0, 0.7284], ["Ga", "2b", 0.5, 0, 0.5757]]}}, "values": {"formation_energy_eV_per_atom": -0.977, "energy_above_hull_meV_per_atom": 72, "cohesive_energy_eV_per_atom": 5.14, "band_gap_eV": 0.0, "states_at_fermi_level_per_eV_per_atom": 0.69, "unenhanced_sommerfeld_coefficient_mJ_per_K2_per_mol_of_atoms": 1.63, "density_g_per_cm3": 7.91, "volume_Å3_per_atom": 20.92, "magnetic_order": "none", "formation_energy_with_spin_orbit_eV_per_atom": -0.97, "band_gap_with_spin_orbit_eV": 0.0, "states_at_fermi_level_with_spin_orbit_per_eV_per_atom": 0.64, "dimensions_of_bonding": 3, "is_polar": true, "nearest_neighbours_Å": {"Pt–Ga": 2.71, "Sc–Ga": 2.88, "Y–Pt": 2.91}, "neighbours": {"Y": "3 Pt (1 at 2.91 and 2 at 3.03 Å), 4 Ga at 2.94 Å, 2 Y at 3.62 Å and 4 Sc at 3.63 Å", "Sc": "3 Ga (2 at 2.88 and 1 at 3.09 Å), 4 Pt at 2.89 Å, 2 Sc at 3.62 Å and 4 Y at 3.63 Å", "Pt": "2 Ga at 2.71 Å, 4 Sc at 2.89 Å and 3 Y (1 at 2.91 and 2 at 3.03 Å)", "Ga": "2 Pt at 2.71 Å, 3 Sc (2 at 2.88 and 1 at 3.09 Å) and 4 Y at 2.94 Å"}, "shortest_distances_of_other_pairs_Å": {"Pt–Pt": 3.62, "Ga–Ga": 3.62}, "lowest_mixture_of_other_formulas": [{"formula": "Y2Sc3Pt4", "space_group": "P2_1/c", "share_of_atoms": 0.321, "formation_energy_eV_per_atom": -1.263, "structure_is_from": "Alexandria"}, {"formula": "YGa", "space_group": "Cmcm", "share_of_atoms": 0.286, "formation_energy_eV_per_atom": -0.764, "structure_is_from": "the Materials Project"}, {"formula": "Sc2PtGa", "space_group": "P2_1/m", "share_of_atoms": 0.286, "formation_energy_eV_per_atom": -1.037, "structure_is_by_analogy": true}, {"formula": "YPtGa", "space_group": "Pnma", "share_of_atoms": 0.107, "formation_energy_eV_per_atom": -1.203, "structure_is_from": "the Materials Project"}], "energy_above_that_mixture_meV_per_atom": 72}, "notes_on_the_results": {"notes": ["The formation energy is relative to hcp Y (ferromagnetic in r²SCAN, unlike the real metal; the moments lower that metal by about 40 meV per Y atom), hcp Sc (ferromagnetic in r²SCAN, unlike the real metal; the moments lower that metal by about 40 meV per Sc atom), fcc Pt and α-Ga.", "No lower state came from starting with parallel or opposed spins."]}, "run_times": {"relaxation_and_ground_state": ["The learned potential PET-MAD, first guess at the structure, which DFT may not use (4 atoms): 10 s on 4 vCPUs (Intel Xeon).", "r²SCAN single point, 11 runs: from 7 s (4 atoms, 384 k-points, light settings) to 41 s (8 atoms, 192 k-points, spin-polarised, light settings) on 4 vCPUs (AMD EPYC), summing to 4.0 min.", "r²SCAN relaxation (4 atoms, 480 k-points, 5 steps): 26 s on 4 vCPUs (AMD EPYC).", "r²SCAN relaxation (4 atoms, 2,700 k-points, 6 steps): 21 s on 16 vCPUs (AMD EPYC).", "r²SCAN single point with band energies (4 atoms, 540 k-points, bands at 418 k-points): 24 s on 4 vCPUs (AMD EPYC).", "r²SCAN single point with density of states (4 atoms, 1,944 k-points): 40 s on 4 vCPUs (AMD EPYC).", "r²SCAN+SOC single point with density of states (4 atoms, 1,944 k-points): 34 s on 16 vCPUs (AMD EPYC).", "Together these used 37 vCPU-minutes."]}}